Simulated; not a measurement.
{"formula": "BaSrCoF6", "space_group": "P-31c", "property": "electric field gradients and quadrupole couplings", "method": {"name": "r²SCAN+U (U = 2.3 eV on Co)", "program": "dft", "known_error": "In our tests on 74 crystals, none a known magnet or with a U, 83 quadrupole couplings lay typically 10% from the measured ones, but small ones can be far off, and in four salts with nearly degenerate d orbitals Fe's Mössbauer splittings were mostly 1.6 to 3 times too large."}, "notes": ["The gradients are for atoms at rest. Vzz is the tensor's principal value of largest size. A coupling is the size of eQVzz/h, for the isotope's tabulated quadrupole moment Q (Stone, IAEA, INDC(NDS)-0833, 2021).", "The gradients are those of the magnetic state, whose order, uneven filling of the orbitals or slight distortion can give a site a gradient or an asymmetry that the structure's symmetry forbids. Where it makes a site's atoms differ, the largest is given. An NQR line leaves out the hyperfine field of that order, which would split it.", "The remaining notes are on the crystal's structure and ground state.", "In our tests on five chlorides and bromides, the gap in r²SCAN with a U was up to 1.5 eV too narrow. We have tested no fluoride, whose gap may be several eV too narrow.", "r²SCAN+U can choose the wrong magnetic order, or give one to a crystal that really has none."], "caution": "The crystal's structure or ground state is in some doubt; see the notes after the results.", "structure": {"cell": {"a": 5.927, "c": 10.656}, "sites": [["Ba", "2b", 0, 0, 0], ["Sr", "2c", "1/3", "2/3", 0.25], ["Co", "2d", "2/3", "1/3", 0.25], ["F", "12i", 0.0438, 0.3782, 0.6429]], "relaxed_in": "r²SCAN+U (U = 2.3 eV on Co)", "starting_structure": "a calculated one from the Alexandria database"}, "values": {"sites": {"Ba": {"Vzz_1e21_V_per_m2": -0.66, "asymmetry": 0.0, "isotope": "137Ba", "quadrupole_coupling_size_MHz": 3.74, "highest_NQR_line_MHz": 1.87}, "Sr": {"Vzz_1e21_V_per_m2": 7.61, "asymmetry": 0.0, "isotope": "87Sr", "quadrupole_coupling_size_MHz": 56.1, "highest_NQR_line_MHz": 9.35}, "Co": {"Vzz_1e21_V_per_m2": 9.56, "asymmetry": 0.0, "Vzz_axis": "along c", "isotope": "59Co", "quadrupole_coupling_size_MHz": 97.1, "highest_NQR_line_MHz": 20.8}, "F": {"Vzz_1e21_V_per_m2": 4.65, "asymmetry": 0.21}}}, "ground_state": {"method": "r²SCAN+U", "program": "dft", "energy_above_hull_meV_per_atom": 108, "magnetic_order": "ferromagnetic", "kind_of_order_is_decided_in_this_method": false}, "notes_on_the_results": {"notes": ["By Löwdin's projections, Co's d orbitals hold 7.18 electrons, and dxy + dx²−y² − (dxz + dyz)/2 − dz² is +0.34, with z along the axis of Vzz. These counts move charge from anions to cations, so they compare only between sites with like neighbours, and to about 0.03 electron. A positive imbalance makes Vzz more positive, but uneven p orbitals, which aren't counted, often outweigh it.", "The remaining notes are on the crystal's structure and ground state.", "The magnetic order is undecided, since the lowest states are too close to rank with confidence.", "The electrons with a U may settle in several states, and this is the lowest that a search found in this cell."]}, "run_times": {"this_property": ["r²SCAN+U single point with electric field gradients (18 atoms, 150 k-points, spin-polarised): 23 s on 16 vCPUs (AMD EPYC).", "r²SCAN+U single point (18 atoms, 150 k-points, spin-polarised): 28 s on 16 vCPUs (AMD EPYC).", "Together these used 14 vCPU-minutes."]}}